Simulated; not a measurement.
{"material": "amorphous Al₅₀Si₅₀ oxide", "family": "silicate glasses and oxynitrides", "design": {"base": "Si", "second": "Al", "second_percent": 50, "third": null, "third_percent": 0, "fourth": null, "fourth_percent": 0, "nitrogen": 0}, "nominal_atomic_percent": {"Al": 18.18, "O": 63.64, "Si": 18.18}, "method": "The learned potential PET-MAD-S 1.6 cooled 6 melts of about 99 atoms (starting temperature 3800 to 4400 K) at 84 to 96 K/ps, with its pressure corrected to DFT's, to 45% of their starting temperature, and then to 300 K in a few ps. r²SCAN+rVV10 then relaxed each glass's atoms and volume at 0 K. Springs kept the hot anions from pairing. So fast a quench leaves more disorder than a real glass has, and the composition may really crystallise or unmix. VASP then calculated the cells in r²SCAN+rVV10 at one k-point, without spin. A cell counts as relaxed if no force is over 0.15 eV/Å. A learned potential proposes how the ions follow a strain or a field, and directions in which it slides are pinned. That can leave one cell's modulus a fifth too high. The moduli are Voigt's averages, an upper bound. Neighbours are counted within 1.32 times the cation's usual distance to its three nearest anions, and their means are over the cations. The mean bond length averages each kind of bond's median. The formation energy is from the elements' crystals and molecules, whose runs had their own cutoff and k-meshes, with no correction. The electrons' responses are plain r²SCAN's. The spectrum is of independent electrons on a finer mesh, with the empty bands raised by HSE06's shift. Tauc's line is fitted where α is 30,000 to 200,000 per cm, and no gap is given where it ends well below the cells' lowest transitions. The index is at 633 nm, from ε∞ in a finite field, with that spectrum's dispersion.", "check_against_measurements": {"summary": "Against measurements on dense films and bulk glasses of oxides and oxynitrides, this method's mean error, and its root-mean-square error in a change, were: density 1% low and 5% (45 cases); Young's modulus 18% low and 21% (29 cases); index 1% high and 3% (34 cases); dielectric constant κ 3% low and 37% (76 cases); Tauc gap 13% low and 23% (31 cases, and 1 with no value). Over amorphous materials of all sorts, they were 1% high and 2% for 50 bond lengths, and 1% high and 13% for 53 coordination numbers. No formation energy or thermal conductivity was compared.", "properties": {"density": {"bar": "met", "least_change_taken_as_resolved": "12%"}, "Young's modulus": {"bar": "missed, with an error in a change of 21% (23% among films), against a bar of 11% and 64% for predicting no change", "least_change_taken_as_resolved": "26%"}, "refractive index": {"bar": "missed, with an error in a change of 4.1% among films, against a bar of 3.5% and 19% for predicting no change", "least_change_taken_as_resolved": "7%"}, "dielectric constant κ": {"bar": "missed, with an error in a change of 37% (45% among films), against a bar of 15% and 90% for predicting no change", "least_change_taken_as_resolved": "57%"}, "Tauc gap": {"bar": "missed, with an error in a change of 23%, against a bar of 9% and 39% for predicting no change", "least_change_taken_as_resolved": "26%"}, "mean bond length": {"bar": "missed, with an error in a change of 2.7% among films, against a bar of 2% and 22% for predicting no change", "least_change_taken_as_resolved": "4%"}, "mean coordination number": {"bar": "missed, with an error in a change of 13% (15% among films), against a bar of 10% and 69% for predicting no change", "least_change_taken_as_resolved": "17%"}}}, "density_g_per_cm3": {"mean": 2.562, "standard_error": 0.032, "cells": 6}, "youngs_modulus_gpa": {"mean": 86.507, "standard_error": 2.426, "cells": 6}, "refractive_index": {"mean": 1.552, "standard_error": 0.007, "cells": 4}, "static_dielectric_constant": {"mean": 5.721, "standard_error": 0.265, "cells": 4}, "tauc_gap_ev": {"mean": 6.286, "standard_error": 0.065, "cells": 4}, "mean_coordination": {"mean": 4.171, "standard_error": 0.022, "cells": 6}, "mean_bond_length_angstrom": {"mean": 1.713, "standard_error": 0.003, "cells": 6}, "formation_energy_ev_per_atom": {"mean": -3.038, "standard_error": 0.004, "cells": 6}, "reuss_lower_bound_on_youngs_modulus_gpa": 76.719, "neighbours": {"Al": {"O": {"number": 4.315, "median_distance_angstrom": 1.801}}, "O": {"Al": {"number": 1.233, "median_distance_angstrom": 1.801}, "Si": {"number": 1.151, "median_distance_angstrom": 1.618}}, "Si": {"O": {"number": 4.028, "median_distance_angstrom": 1.618}}}, "spectrum": {"note": "Near and below the gap it includes the defect states that so fast a quench leaves.", "photon_energy_ev": [5.3, 5.8, 6.3, 6.8, 7.3, 7.8, 8.3, 8.8, 9.3], "epsilon_2": [0.0, 0.006, 0.02, 0.054, 0.137, 0.299, 0.457, 0.639, 0.823]}, "notes_on_the_results": {"remarks": ["HSE06's highest filled and lowest empty levels at Γ, which may be a defect's, lie 5.62, 5.15, 6.03, 5.56 eV apart in the cells. It puts the six levels on each side of the gap 1.16 eV further apart, on average, than r²SCAN does.", "Tauc's line is fitted to the cells' mean r²SCAN spectrum of independent electrons, raised by that much, where α is 30,000 to 200,000 cm⁻¹. α first reaches 10,000 cm⁻¹ at 6.75 eV and 100,000 cm⁻¹ at 8.25 eV.", "The cells' own indices are 1.550, 1.562, 1.533, 1.563, and those cells' mean density is 2.581 g/cm³."]}, "run_times": ["melt and quench on the learned potential PET-MAD-S 1.6, 6 runs (99 atoms): 3,460 to 7,322 s each on 4 vCPUs (AMD EPYC, Intel Xeon).", "r²SCAN+rVV10 relaxation in VASP, 6 runs (99 atoms): 212 to 810 s each on 16 vCPUs (AMD EPYC, Intel Xeon).", "r²SCAN response to a field in VASP, 4 runs (99 atoms): 563 to 975 s each on 16 vCPUs (AMD EPYC, Intel Xeon).", "r²SCAN+rVV10 force constants in VASP, 4 runs (99 atoms): 363 to 552 s each on 16 vCPUs (AMD EPYC, Intel Xeon).", "r²SCAN+rVV10 elastic constants in VASP, 6 runs (99 atoms): 612 to 950 s each on 16 vCPUs (AMD EPYC, Intel Xeon).", "HSE06 levels in VASP, 4 runs (99 atoms): 80 to 132 s each on 16 vCPUs (AMD EPYC, Intel Xeon).", "r²SCAN optical spectrum in VASP, 4 runs (99 atoms): 340 to 632 s each on 16 vCPUs (AMD EPYC, Intel Xeon)."]}